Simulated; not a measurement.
{"formula": "Sr5V3O12Cl", "space_group": "P6_3/m", "property": "large polarons", "method": {"name": "r²SCAN, by Fröhlich's model and Feynman's solution of it, from the band masses, the Born charges and the vibrations at Γ", "program": "dft", "known_error": "In our tests on six simple semiconductors and halides, the electrons' coupling lay within 20% of the value that follows from measurements in five (listed by Devreese, arXiv:cond-mat/0004497) and was half of it in CuCl (whose measured phonon we took from memory), and holes, edges of d or f bands and compounds of Pb, Bi or Po weren't tested."}, "notes": ["Masses are in electron masses, at the polar phonons' energy from each band edge, and α is the Fröhlich coupling. The model leaves out short-range forces, which can trap a carrier whatever its α.", "Here k is in the reciprocal vectors of the cell that is given.", "The remaining notes are on the crystal's structure and ground state.", "In our tests on thirteen oxides of pentavalent V, the gap in r²SCAN was from 13% narrower than the measured one to 30% wider, and more often wider."], "values": {"electron_frohlich_coupling": 13.8, "electron_polaron_binding_meV": null, "electron_polaron_mass_m_e": null, "hole_frohlich_coupling": null, "hole_polaron_binding_meV": null, "hole_polaron_mass_m_e": null, "mean_longitudinal_polar_phonon_meV": 42}, "structure": {"cell": {"a": 10.236, "c": 7.278}, "sites": [["Sr", "4f", "1/3", "2/3", -0.0024], ["Sr", "6h", 0.2516, -0.0007, 0.25], ["V", "6h", 0.0337, 0.6267, 0.25], ["O", "6h", 0.1298, 0.5287, 0.25], ["O", "6h", 0.4884, 0.3301, 0.25], ["O", "12i", 0.0956, 0.7424, 0.0637], ["Cl", "2b", 0, 0, 0]], "relaxed_in": "r²SCAN", "starting_structure": "a measured one from the Crystallography Open Database"}, "ground_state": {"method": "r²SCAN", "program": "dft", "energy_above_hull_meV_per_atom": 0, "magnetic_order": "none"}, "notes_on_the_results": {"notes": ["ε∞ is 3.33 and ε₀ is 10.8, and 1/ε∞ − 1/ε₀, as a mean over directions, is 0.206. The longitudinal polar modes that screen most lie between 19 and 113 meV. One mean stands for them only roughly.", "Electrons, at a point near k = (0, 0, 0.22): the conductivity mass is 10, and α uses ⟨√m⟩² = 12. Summed over the polar modes, α is 13.82, and with a mean phonon of 42 meV the length √(ħ/2mω) is 2.7 Å. The polaron is bound by 963 meV, and its mass is 8100. The polaron's binding and mass count as no value, since so strongly coupled a carrier may well trap itself and hop, which a large polaron's model doesn't describe.", "Holes, at M: the conductivity mass is 0.66, and α uses ⟨√m⟩² = 16. Summed over the polar modes, α is 15.76, and with a mean phonon of 42 meV the length √(ħ/2mω) is 2.4 Å. The polaron is bound by 1210 meV, and its mass is 82. With the band's anisotropy, the coupling is taken to add to the polaron's mass as α = 10.21 would in a round band. By direction and band, the masses run from about 5.8 to 62 or more, so one mass stands for them only roughly. The polaron's binding and mass are unsure, since so strongly coupled a carrier may well trap itself and hop, which a large polaron's model doesn't describe. None of these numbers for the holes counts as a value, since in some directions their band turns back short of the energy at which its mass is fitted, which can make the conductivity mass several times too light, and since in r²SCAN another valley at Γ, or a flat stretch of the band, lies within 0.05 eV of their edge, and the model leaves that out."]}, "run_times": {"this_property": ["r²SCAN DFPT Γ-point phonons, permittivity and Born charges with their ground state (42 atoms, 36 k-points, further k-points of its own for the field's response): 3.0 min on 16 vCPUs (Intel Xeon).", "r²SCAN single point with band energies, 5 runs (42 atoms, 36 k-points): from 14 s (bands at 1 k-point) to 93 s (bands at 91 k-points) on 16 vCPUs (Intel Xeon), summing to 3.5 min.", "Together these used 1.7 vCPU-hours."]}}